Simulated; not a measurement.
{"material": "amorphous Sb₄₀Ge₂₄Se₃₆", "family": "infrared chalcogenide glasses", "design": {"base": "Ge", "second": "Se", "second_percent": 36, "third": "Sb", "third_percent": 40, "fourth": null, "fourth_percent": 0}, "nominal_atomic_percent": {"Ge": 24.0, "Sb": 40.0, "Se": 36.0}, "method": "One cell of this glass, which learned potentials quenched from the melt and DFT then relaxed. One cell's values scatter about the glass's. The melts were cooled under a load, which was chosen to bring six trial glasses near their measured densities. So fast a quench leaves more disorder than a real glass has, and the composition may really crystallise or unmix. VASP then calculated the cells in r²SCAN+rVV10 at one k-point, without spin. A learned potential proposes how the ions follow a strain or a field, and directions in which it slides are pinned. That can leave one cell's modulus a fifth too high. The moduli are Voigt's averages, an upper bound. Neighbours are counted within 0.4 Å of the sum of their covalent radii but not across four-membered rings, and their means are over the atoms. The mean bond length averages each kind of bond's median. The formation energy is from the elements' crystals and molecules, with no correction. The electrons' responses are plain r²SCAN's. The spectrum is of independent electrons on a finer mesh, with the empty bands raised by HSE06's shift. Tauc's line is fitted where α is 100,000 to 400,000 per cm. The index is at 1550 nm, from that spectrum alone. The index leaves out the defects' absorption, below the Tauc gap or under 0.25 eV in r²SCAN. A nearly gapless cell's index can be a fifth from the others'.", "check_against_measurements": {"summary": "Against measurements on chalcogenide films and glasses, this method's mean error, and its root-mean-square error in a change, were: density 3% low and 4% (32 cases, and 1 with no value); Young's modulus 14% low and 20% (32 cases); index 7% high and 11% (18 cases); dielectric constant κ 4% high and 24% (8 cases, and 2 with no value); Tauc gap 22% low and 29% (27 cases). Over amorphous materials of all sorts, they were 1% high and 2% for 50 bond lengths, and 1% high and 13% for 53 coordination numbers. Between like materials the Tauc gap did no better than predicting no change. There were too few cases to judge dielectric constant κ. No formation energy or thermal conductivity was compared.", "properties": {"density": {"bar": "met", "least_change_taken_as_resolved": "10%"}, "Young's modulus": {"bar": "missed, with an error in a change of 20%, against a bar of 13% and 44% for predicting no change", "least_change_taken_as_resolved": "22%"}, "refractive index": {"bar": "missed, with an error in a change of 11%, against a bar of 3.5% and 22% for predicting no change", "least_change_taken_as_resolved": "13%"}, "mean bond length": {"bar": "missed, with an error in a change of 2.7% among films, against a bar of 2% and 22% for predicting no change", "least_change_taken_as_resolved": "4%"}, "mean coordination number": {"bar": "missed, with an error in a change of 13% (15% among films), against a bar of 10% and 69% for predicting no change", "least_change_taken_as_resolved": "17%"}}, "failed": {"Tauc gap, between like materials": "an error in a change of 29%, against a bar of 9% and 24% for predicting no change"}}, "atoms_in_the_cell": {"Ge": 24, "Sb": 40, "Se": 36}, "density_g_per_cm3": 5.34, "youngs_modulus_gpa": 28.556, "mean_coordination": 2.94, "mean_bond_length_angstrom": 2.649, "formation_energy_ev_per_atom": -0.051, "bulk_modulus_gpa": 22.803, "shear_modulus_gpa": 11.057, "failures": [], "structure_from_the_learned_potential": {"cubic_cell_side_angstrom": 14.316, "positions_angstrom": {"Ge": [[12.207, 4.658, 11.24], [4.467, 12.148, 1.554], [5.616, 3.233, 7.805], [12.604, 5.164, 3.493], [5.124, 12.753, 9.794], [4.079, 1.47, 7.296], [9.197, 10.435, 6.825], [12.99, 10.373, 13.245], [1.615, 6.655, 14.269], [13.853, 2.639, 9.236], [9.824, 6.909, 8.126], [13.005, 0.658, 12.462], [13.912, 2.995, 12.497], [13.039, 11.351, 1.24], [8.078, 6.665, 11.829], [3.269, 14.104, 4.09], [12.158, 12.551, 6.793], [9.679, 13.474, 5.156], [9.555, 12.189, 13.985], [8.743, 2.681, 6.159], [2.103, 2.455, 6.15], [9.818, 1.659, 13.242], [6.153, 9.252, 1.911], [11.585, 5.36, 7.199]], "Sb": [[9.505, 9.46, 14.064], [8.075, 9.738, 9.623], [12.14, 2.56, 3.794], [3.61, 6.034, 9.313], [5.891, 7.305, 7.997], [13.989, 9.921, 9.432], [2.281, 8.972, 1.168], [13.887, 12.712, 8.846], [3.144, 0.254, 9.512], [5.221, 11.027, 5.337], [13.082, 6.846, 5.515], [2.849, 5.032, 3.514], [9.667, 3.134, 2.27], [5.581, 5.185, 5.987], [1.153, 8.774, 7.017], [7.79, 5.578, 9.361], [1.005, 10.617, 11.974], [12.917, 0.816, 0.945], [5.271, 5.595, 0.85], [8.453, 12.549, 10.111], [3.277, 10.648, 7.48], [10.981, 8.363, 4.196], [11.338, 2.737, 6.594], [2.526, 0.042, 13.812], [7.905, 5.181, 14.054], [10.869, 8.891, 9.621], [10.762, 6.924, 11.706], [5.428, 8.312, 4.297], [0.183, 10.817, 5.184], [6.201, 1.404, 14.16], [0.887, 2.694, 0.507], [2.631, 7.89, 3.853], [7.286, 9.118, 12.321], [2.847, 11.462, 3.708], [3.418, 5.074, 13.045], [0.454, 5.155, 1.882], [1.906, 13.164, 7.286], [11.774, 1.068, 10.058], [0.823, 13.524, 11.627], [12.336, 7.859, 13.895]], "Se": [[13.318, 5.09, 8.96], [4.138, 7.145, 11.592], [6.803, 12.894, 8.108], [12.025, 13.498, 4.592], [3.677, 12.016, 13.639], [4.137, 1.554, 12.454], [5.077, 0.181, 5.589], [11.721, 10.183, 6.612], [8.32, 0.994, 4.463], [0.301, 13.122, 1.572], [7.685, 2.142, 8.197], [10.059, 13.548, 7.514], [0.107, 1.616, 7.178], [8.998, 0.878, 1.16], [7.995, 4.72, 5.19], [4.283, 10.492, 9.849], [13.635, 9.599, 2.899], [10.411, 3.259, 10.451], [1.616, 1.486, 4.018], [8.676, 11.409, 4.605], [1.304, 3.03, 10.754], [6.46, 12.821, 11.779], [5.561, 3.13, 1.695], [4.671, 8.753, 0.083], [1.718, 4.792, 5.899], [11.147, 3.474, 0.048], [10.749, 6.291, 2.533], [6.755, 11.544, 1.698], [0.145, 7.004, 12.455], [8.209, 8.111, 1.622], [4.507, 0.147, 2.05], [10.974, 12.423, 1.663], [4.911, 3.874, 9.973], [8.932, 7.969, 6.075], [11.259, 11.642, 12.203], [7.613, 2.987, 12.578]]}}, "structure_relaxed_by_dft": {"cubic_cell_side_angstrom": 14.327, "positions_angstrom": {"Ge": [[12.246, 4.817, 11.247], [4.365, 11.683, 1.415], [5.403, 2.933, 7.686], [12.667, 5.247, 3.53], [4.738, 12.585, 10.516], [3.967, 0.95, 7.279], [8.981, 10.603, 6.603], [12.991, 10.253, 13.268], [1.702, 6.628, 14.319], [13.881, 2.777, 9.153], [9.839, 7.156, 7.995], [13.511, 1.322, 12.364], [0.277, 3.586, 12.507], [13.244, 11.234, 1.273], [8.093, 6.63, 11.605], [3.241, 14.064, 3.997], [12.086, 12.764, 6.888], [9.649, 13.646, 5.078], [9.859, 12.373, 14.197], [8.668, 2.891, 5.964], [2.101, 2.323, 6.175], [10.011, 1.629, 13.137], [6.266, 9.3, 1.925], [11.635, 5.586, 7.135]], "Sb": [[9.167, 9.682, 13.909], [7.828, 9.902, 9.449], [12.279, 2.623, 3.862], [3.608, 5.846, 9.396], [5.751, 7.157, 7.905], [13.937, 9.525, 9.345], [2.423, 8.927, 1.225], [13.61, 12.409, 9.328], [2.767, 0.195, 10.165], [5.202, 11.172, 5.498], [13.192, 6.981, 5.478], [2.878, 4.98, 3.576], [9.83, 3.033, 2.246], [5.35, 5.032, 5.947], [1.37, 8.896, 7.063], [7.858, 5.583, 9.097], [0.96, 9.646, 11.933], [13.017, 1.073, 0.747], [5.515, 5.391, 0.909], [8.204, 12.677, 10.174], [3.313, 10.861, 7.724], [11.097, 8.493, 4.162], [11.244, 2.973, 6.54], [2.546, 14.207, 14.029], [8.054, 5.132, 13.872], [10.68, 9.264, 9.49], [10.732, 7.111, 11.425], [5.531, 8.457, 4.387], [0.21, 11.039, 5.4], [6.384, 1.243, 14.242], [1.2, 2.581, 0.671], [2.763, 7.889, 3.901], [7.054, 9.032, 12.067], [2.739, 11.414, 4.002], [3.48, 4.916, 13.206], [0.493, 5.105, 1.848], [1.594, 13.27, 7.76], [11.877, 1.3, 10.219], [0.66, 13.449, 11.818], [11.559, 8.074, 13.952]], "Se": [[13.369, 5.23, 8.891], [4.284, 6.887, 11.674], [6.177, 13.276, 8.647], [11.977, 13.669, 4.575], [3.522, 11.885, 13.431], [4.23, 1.488, 12.694], [5.136, 0.488, 5.195], [11.488, 10.375, 6.571], [8.392, 1.2, 4.235], [0.277, 13.17, 1.555], [7.631, 2.076, 7.912], [9.848, 13.695, 7.459], [14.27, 1.626, 7.11], [9.409, 0.711, 1.096], [7.746, 4.837, 4.983], [4.184, 10.191, 10.039], [13.904, 9.634, 3.037], [10.397, 3.447, 10.373], [1.548, 1.389, 4.016], [8.571, 11.675, 4.366], [1.602, 3.043, 10.334], [6.494, 12.552, 12.171], [5.928, 2.982, 1.796], [4.785, 8.562, 0.147], [1.722, 4.726, 5.929], [11.289, 3.484, 14.268], [10.75, 6.276, 2.625], [6.813, 11.552, 1.428], [0.368, 7.062, 12.362], [8.288, 8.116, 1.477], [4.388, 14.132, 1.857], [10.992, 11.595, 1.898], [5.118, 3.782, 9.926], [8.942, 8.075, 5.879], [11.542, 11.952, 12.392], [7.684, 2.859, 12.565]]}}, "run_times": ["melt and quench on a learned NEP in LAMMPS, and an anneal on PET-MAD-S 1.6, 6 runs (100 atoms): 904 to 1,227 s each on 4 vCPUs (AMD EPYC).", "r²SCAN+rVV10 relaxation in VASP, 6 runs (100 atoms): 473 to 1,339 s each on 16 vCPUs (AMD EPYC).", "r²SCAN response to a field in VASP, 4 runs (100 atoms): 1,462 to 3,258 s each on 16 vCPUs (AMD EPYC, Intel Xeon).", "r²SCAN+rVV10 elastic constants in VASP, 6 runs (100 atoms): 624 to 1,085 s each on 16 vCPUs (AMD EPYC, Intel Xeon).", "HSE06 levels in VASP, 4 runs (100 atoms): 175 to 223 s each on 16 vCPUs (AMD EPYC, Intel Xeon).", "r²SCAN optical spectrum in VASP, 4 runs (100 atoms): 377 to 612 s each on 16 vCPUs (AMD EPYC).", "r²SCAN+rVV10 force constants in VASP, 3 runs (100 atoms): 363 to 446 s each on 16 vCPUs (AMD EPYC, Intel Xeon)."]}